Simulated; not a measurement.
{"formula": "AgMnO4", "space_group": "P2_1/c", "property": "point defect", "of": {"defect": "O vacancy", "site": ["O", "4e", 0.1973, 0.646, 0.0892]}, "method": {"name": "DD-RSH-CAM supercell at one k-point, with the atoms held where r²SCAN left them after a search in PBEsol, and corrected for its size", "program": "VASP 6.6.1, with our DFT code for the band gap and the permittivities, and pydefect 0.10.1 for the correction", "known_error": "Seven anion vacancies' levels were 0.2 eV from measured ones on average."}, "notes": ["VASP then ran DD-RSH-CAM on three of the defect's structures and on the perfect cell, with the atoms held. Those are the states that were stable in r²SCAN or might become so, and the hybrid hasn't tested any other charge. The valence-band top is the perfect cell's highest level, moved by r²SCAN's step from its k-point to the true top, and the gap of 1.9 eV is DD-RSH-CAM's by our DFT code. DD-RSH-CAM's share of exact exchange falls from 100% at short range to 12% at long range, which is the inverse of the crystal's electronic permittivity, and is half way between at 0.4 Å. Where a band edge is made of d levels whose shell isn't full, DD-RSH-CAM's gap can be far too wide: by 1 to 3 eV in the monoxides from MnO to NiO (Liu et al., 2020, J. Phys.: Condens. Matter 32, 015502). In our tests it is 0.7 eV too wide in TiO₂, whose shell is empty, and in LiCoO₂, whose cobalt has no moment, it is 6.5 eV where HSE06 gives 4.2.", "The remaining notes are on the crystal's structure and ground state.", "r²SCAN puts Cu's and Ag's filled d levels too high, so such a compound's gap is typically 0.8 to 1.5 eV too narrow, and can close."], "caution": "Some of these results are doubtful; see the notes after them.", "values": {"stable_charges": null, "transition_levels": null}, "structure": {"cell": {"a": 5.568, "b": 8.269, "c": 8.687, "beta": 126.11}, "sites": [["Ag", "4e", 0.0986, 0.0395, 0.343], ["Mn", "4e", 0.3915, 0.6884, 0.6532], ["O", "4e", 0.1973, 0.646, 0.0892], ["O", "4e", 0.23, 0.5612, 0.4826], ["O", "4e", 0.2818, 0.2264, 0.788], ["O", "4e", 0.4212, 0.6152, 0.8369]], "relaxed_in": "r²SCAN", "starting_structure": "a measured one from the Crystallography Open Database"}, "ground_state": {"method": "r²SCAN", "program": "our DFT code", "energy_above_hull_meV_per_atom": 75, "magnetic_order": "none"}, "notes_on_the_results": {"notes": ["Charges from +2 to 0 were calculated, in a supercell of 96 atoms whose images lie 11.1 Å apart. There, at one mean-value k-point, away from Γ, VASP relaxed seven defect structures with PBEsol, and then, with r²SCAN, the best at each charge that the defect held. A relaxation stops, often at its first step in the second functional, once it is predicted to gain under 4 meV more in the first or 8 meV in the second, and that gain is counted. One that runs out of steps may have up to 50 meV left. The size correction (after Kumagai and Oba) uses a static permittivity of 9.5 to 12.7 by axis. Of three sites it is on the one that is lowest at a charge of +2, by 1.30 and 1.37 eV in PBEsol. Its other charges were started only there, and on another site its levels may differ. Of the four sites that O has, only three were calculated.", "Its levels in DD-RSH-CAM aren't settled, since not every run finished soundly.", "Counting from the valence-band top, the study from r²SCAN's energies, in HSE06's gap of 1.4 eV, has (+2/+1) at 0.26 eV; (+1/0) at 1.28 eV. That puts (+2/+1) 1.18 eV and (+1/0) 0.16 eV below HSE06's conduction-band bottom. Not all of that study's levels are settled.", "These further numbers aren't settled. By DD-RSH-CAM's own states, at +2 and 0, (+2/0) lies 0.24 eV above the valence-band top.", "Another form of this crystal is 5 meV per atom lower, so this one may be unstable to a distortion that this supercell can't hold."]}, "run_times": {"this_property": ["Our DFT code, r²SCAN DFPT permittivity and Born charges with their ground state (24 atoms, 120 k-points, further k-points of its own for the field's response): 2.5 min on 16 vCPUs (Intel Xeon).", "Our DFT code, RPA@r²SCAN dielectric matrix at one q-point with its ground state (24 atoms, 2 k-points, 1,348 empty bands, 150 eV screening cutoff): 55 s on 16 vCPUs (Intel Xeon).", "Our DFT code, DD-RSH-CAM single point (24 atoms, 54 k-points): 4.6 min on 16 vCPUs (AMD EPYC).", "Our DFT code, DD-RSH-CAM's screened stand-in single point with band energies (24 atoms, 54 k-points, bands at 2 k-points): 7.9 min on 16 vCPUs (Intel Xeon).", "Our DFT code, r²SCAN single point (24 atoms, 36 k-points): 14 s on 4 vCPUs (Intel Xeon 6975P-C).", "Our DFT code, HSE06 single point with band energies (24 atoms, 54 k-points, bands at 2 k-points): 3.3 min on 16 vCPUs (AMD EPYC).", "Our DFT code, r²SCAN single point with band energies (24 atoms, 60 k-points, bands at 4 k-points): 20 s on 16 vCPUs (Intel Xeon).", "Our DFT code, r²SCAN DFPT Γ-point phonons, permittivity and Born charges with their ground state (24 atoms, 120 k-points, further k-points of its own for the field's response): 10 min on 16 vCPUs (Intel Xeon).", "pydefect, finite-size charge corrections, 8 runs: 2 to 3 s each on 4 vCPUs, summing to 21 s.", "Its runs, timed or not, include those on the perfect crystal, and the semilocal search for the defect's structures."]}}